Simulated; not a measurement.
{"formula": "C20H8F12N2O8Ru2", "space_group": "P-1", "property": "orbital make-up of the electronic states", "method": {"name": "r²SCAN+rVV10, with Löwdin's projections of the states", "program": "our DFT code", "known_error": "In our tests on 61 crystals, our DFT code and VASP agreed within 0.05 eV on a centre and 1 point on a share nine times in ten, but another choice of orbitals often changes a share by 10 to 60% of itself, and typically moves a centre by 0.1 eV, or by 0.3 for an early metal's d and 0.7 for a metal's p."}, "notes": ["Our DFT code projects the states on free atoms' orbitals, made orthogonal by Löwdin's method, and our own script averages over energy, so counts and shares are approximate.", "A shell's centre is the mean energy of the middle 80% of its filled states, over all its element's atoms, and its marks are the means around their 10% and 90% points. Its count includes its share of the bonds, so a formally empty shell has one too.", "Energies are from the valence-band top, and states are counted down to −12 eV. A shell may have gaps between its marks, so its centre is a mean and needn't be a level. Weight in a distant band can pull a mark far out, and the centre too.", "The shares of the highest filled and the lowest empty state are means over any states that are degenerate with them. Those within 0.3 eV can differ, since a flatter band nearby can outweigh that state.", "The rest of the states lies in shells that aren't named, such as most elements' outer s, or in no orbital, as between the atoms. Most metals' empty p shells aren't projected on, so their neighbours' counts and shares take in part of that weight.", "The remaining notes are on the crystal's structure and ground state.", "Without a U, the gap in r²SCAN+rVV10 of a compound with moments on an open d shell can be several times too narrow.", "r²SCAN+rVV10 can choose the wrong magnetic order, or give one to a crystal that really has none."], "caution": "Some of these results are doubtful; see the notes after them.", "structure": {"cell": {"a": 8.387, "b": 8.638, "c": 8.975, "alpha": 112.41, "beta": 92.35, "gamma": 91.3}, "sites": [["N", "2i", 0.0143, 0.3852, 0.3388], ["H", "2i", 0.2324, 0.629, 0.8551], ["H", "2i", 0.2958, 0.2559, 0.2846], ["H", "2i", 0.4789, 0.477, 0.7758], ["H", "2i", 0.5118, 0.2929, 0.4893], ["Ru", "2i", 0.0017, 0.1317, 0.1013], ["C", "2i", 0.1167, 0.8746, 0.2032], ["C", "2i", 0.1197, 0.5298, 0.6155], ["C", "2i", 0.1354, 0.4157, 0.451], ["C", "2i", 0.1739, 0.8044, 0.3291], ["C", "2i", 0.2468, 0.5483, 0.731], ["C", "2i", 0.2789, 0.0696, 0.9143], ["C", "2i", 0.2813, 0.3346, 0.4091], ["C", "2i", 0.3831, 0.4628, 0.6864], ["C", "2i", 0.4013, 0.3567, 0.5235], ["C", "2i", 0.4389, 0.1119, 0.8577], ["O", "2i", 0.0937, 0.7724, 0.06], ["O", "2i", 0.094, 0.0286, 0.2578], ["O", "2i", 0.2206, 0.9248, 0.836], ["O", "2i", 0.2211, 0.1836, 0.0304], ["F", "2i", 0.0489, 0.7867, 0.4111], ["F", "2i", 0.2375, 0.6549, 0.2604], ["F", "2i", 0.2823, 0.9083, 0.435], ["F", "2i", 0.4159, 0.1279, 0.7163], ["F", "2i", 0.4585, 0.0117, 0.1634], ["F", "2i", 0.5088, 0.2536, 0.9632]], "relaxed_in": "r²SCAN+rVV10", "starting_structure": "a measured one from the Crystallography Open Database"}, "values": {"filled_shells": {"N 2p": {"electrons_per_atom": 3.3, "centre_eV": -5.44, "lower_mark_eV": -9.4, "upper_mark_eV": -1.9}, "H 1s": {"electrons_per_atom": 0.7, "centre_eV": -6.76, "lower_mark_eV": -10.6, "upper_mark_eV": -4.4}, "Ru 4d": {"electrons_per_atom": 6.5, "centre_eV": -2.43, "lower_mark_eV": -6.8, "upper_mark_eV": -0.4}, "C 2p": {"electrons_per_atom": 2.1, "centre_eV": -6.53, "lower_mark_eV": -10.8, "upper_mark_eV": -2.4}, "O 2p": {"electrons_per_atom": 4.5, "centre_eV": -6.07, "lower_mark_eV": -9.6, "upper_mark_eV": -3.7}, "F 2p": {"electrons_per_atom": 4.9, "centre_eV": -7.52, "lower_mark_eV": -11.1, "upper_mark_eV": -5.9}}, "shares_within_0.3_eV_of_the_valence_band_top_percent": {"Ru 4d": 81, "O 2p": 18, "the rest": 1}, "shares_within_0.3_eV_of_the_conduction_band_bottom_percent": {"C 2p": 38, "Ru 4d": 33, "N 2p": 26, "O 2p": 1, "the rest": 2}, "shares_of_the_highest_filled_state_percent": {"Ru 4d": 81, "O 2p": 18, "the rest": 1}, "shares_of_the_lowest_empty_state_percent": {"Ru 4d": 37, "C 2p": 35, "N 2p": 25, "O 2p": 1, "the rest": 2}}, "ground_state": {"method": "r²SCAN+rVV10", "program": "our DFT code", "energy_above_hull_meV_per_atom": 226, "magnetic_order": "antiferromagnetic"}, "notes_on_the_results": {"notes": ["What a shell has below the lowest energy that is counted, as in the 2s bands of N, O and F, is left out, so its count can be short. That limit may run through a band here, so the marks and centres of H 1s, C 2p and F 2p may depend on it.", "The remaining notes are on the crystal's structure and ground state.", "The ground state leaves out spin–orbit coupling, which is strong on Ru, and can change or remove the moments, and with them the order and any gap."]}, "run_times": {"this_property": ["Our DFT code, r²SCAN+rVV10 single point with density of states (104 atoms, 48 k-points, 196-point k-mesh for the density of states, spin-polarised): 33 min on 16 vCPUs (AMD EPYC)."]}}